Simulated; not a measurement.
{"formula": "Pd2GeO6", "space_group": "Pnnm", "property": "orbital make-up of the electronic states", "method": {"name": "r²SCAN, with Löwdin's projections of the states", "program": "our DFT code", "known_error": "In our tests on 61 crystals, our DFT code and VASP agreed within 0.05 eV on a centre and 1 point on a share nine times in ten, but another choice of orbitals often changes a share by 10 to 60% of itself, and typically moves a centre by 0.1 eV, or by 0.3 for an early metal's d and 0.7 for a metal's p."}, "notes": ["Our DFT code projects the states on free atoms' orbitals, made orthogonal by Löwdin's method, and our own script averages over energy, so counts and shares are approximate.", "A shell's centre is the mean energy of the middle 80% of its filled states, over all its element's atoms, and its marks are the means around their 10% and 90% points. Its count includes its share of the bonds, so a formally empty shell has one too.", "What a shell has below the lowest energy that is counted, as in the 2s bands of N, O and F, is left out, so its count can be short.", "Energies are from the valence-band top, and states are counted down to −12 eV, or −17 for Ge 4s. A shell may have gaps between its marks, so its centre is a mean and needn't be a level. Weight in a distant band can pull a mark far out, and the centre too.", "The shares of the highest filled and the lowest empty state are means over any states that are degenerate with them. Those within 0.3 eV can differ, since a flatter band nearby can outweigh that state.", "The rest of the states lies in shells that aren't named, such as most elements' outer s, or in no orbital, as between the atoms. Most metals' empty p shells aren't projected on, so their neighbours' counts and shares take in part of that weight."], "caution": "The crystal's structure or ground state is in some doubt; see the notes after the results.", "structure": {"cell": {"a": 4.321, "b": 5.057, "c": 8.546}, "sites": [["Pd", "4e", 0, 0, 0.1779], ["Ge", "2c", 0, 0.5, 0], ["O", "4g", 0.2214, 0.1767, 0], ["O", "8h", 0.2482, 0.6688, 0.1539]], "relaxed_in": "r²SCAN", "starting_structure": "a calculated one from the Open Quantum Materials Database"}, "values": {"filled_shells": {"Pd 4d": {"electrons_per_atom": 7.9, "centre_eV": -4.08, "lower_mark_eV": -6.9, "upper_mark_eV": -1.2}, "Ge 4s": {"electrons_per_atom": 0.6, "centre_eV": -7.86, "lower_mark_eV": -8.7, "upper_mark_eV": -3.6}, "Ge 4p": {"electrons_per_atom": 0.9, "centre_eV": -5.33, "lower_mark_eV": -7.2, "upper_mark_eV": -2.1}, "O 2p": {"electrons_per_atom": 4.8, "centre_eV": -3.57, "lower_mark_eV": -7.0, "upper_mark_eV": -0.8}}, "shares_within_0.3_eV_of_the_valence_band_top_percent": {"O 2p": 73, "Pd 4d": 25, "the rest": 2}, "shares_within_0.3_eV_of_the_conduction_band_bottom_percent": {"Pd 4d": 50, "O 2p": 35, "Ge 4p": 2, "the rest": 13}, "shares_of_the_highest_filled_state_percent": {"O 2p": 73, "Pd 4d": 25, "the rest": 2}, "shares_of_the_lowest_empty_state_percent": {"Pd 4d": 53, "O 2p": 32, "Ge 4p": 2, "the rest": 13}}, "ground_state": {"method": "r²SCAN", "program": "our DFT code", "energy_above_hull_meV_per_atom": 47, "magnetic_order": "none"}, "notes_on_the_results": {"notes": ["The remaining notes are on the crystal's structure and ground state.", "In our tests on compounds of Rh, Ir, Pd, Pt or Au with oxygen or a halogen, so narrow a gap in r²SCAN was typically 45 to 65% narrower than HSE06's, which may itself be too wide."]}, "run_times": {"this_property": ["Our DFT code, r²SCAN single point with density of states (18 atoms, 168 k-points, 1,001-point k-mesh for the density of states): 21 s on 16 vCPUs (AMD EPYC)."]}}